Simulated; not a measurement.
{"series": "Grain boundaries in Au (fcc): symmetric tilt about [1-10]", "what_changes": "the tilt angle, which is 0° on (001)", "about": "These values are gathered from the members' own records, and the series may have further members that aren't given here. A pair of members is compared in the methods that have both. The methods disagree on it if two put it in opposite orders, each by more than any stated margin, and it's otherwise too close to tell if one is within that margin. Signs are counted likewise. A percentage is null where the mean size is within the margin. Agreement between methods doesn't show that they're right.", "quantities": [{"quantity": "the boundary's energy, in J/m²", "methods_and_checks": ["DFT at 0 K in the DFT code, on the lowest form that a search with potentials found, but for any that was set aside. r²SCAN relaxed it, and PBEsol and RPBE are single points, scaled to their own bulk volumes. The parted faces keep the boundary's repeat, with no larger reconstruction, and may keep part of the boundary. This sort missed its lab check, of clean boundaries in metals. The median of three of our higher-energy boundaries stood for a polycrystal. The energies were measured hot, and ours are at 0 K. Works of separation are unchecked."], "members": [{"member": "17.9°, Σ83 (119)[1-10] symmetric tilt boundary", "note": "Few or none of the search's random starts led straight to this form, so a lower one may well exist. With all its atoms free, the cleaved cell's thin grains or its second boundary changed, and r²SCAN's work of separation was 1.72 J/m². So the half of it around that boundary was held, which can leave the work a few per cent high. The grains are distorted even in their middles (an atom's neighbours lie up to 0.20 Å from their places), so the two boundaries interact. ", "r²SCAN": 0.289, "PBEsol": 0.396, "RPBE": 0.248}, {"member": "22.8°, Σ51 (117)[1-10] symmetric tilt boundary", "r²SCAN": 0.342, "PBEsol": 0.459, "RPBE": 0.287}, {"member": "38.9°, Σ9 (114)[1-10] symmetric tilt boundary", "note": "Few or none of the search's random starts led straight to this form, so a lower one may well exist. With all its atoms free, the cleaved cell's thin grains or its second boundary changed, and r²SCAN's work of separation was 1.76 J/m². So the half of it around that boundary was held, which can leave the work a few per cent high. The grains are distorted even in their middles (an atom's neighbours lie up to 0.23 Å from their places), so the two boundaries interact. ", "r²SCAN": 0.273, "PBEsol": 0.37, "RPBE": 0.23}, {"member": "50.5°, Σ11 (113)[1-10] symmetric tilt boundary", "r²SCAN": 0.129, "PBEsol": 0.174, "RPBE": 0.109}, {"member": "59.0°, Σ33 (225)[1-10] symmetric tilt boundary", "note": "A lower candidate was set aside, since its grains had distorted to their middles or its relaxation hadn't ended. With all its atoms free, the cleaved cell's thin grains or its second boundary changed, and r²SCAN's work of separation was 1.66 J/m². So the half of it around that boundary was held, which can leave the work a few per cent high. The grains are distorted even in their middles (an atom's neighbours lie up to 0.26 Å from their places), so the two boundaries interact. ", "r²SCAN": 0.259, "PBEsol": 0.342, "RPBE": 0.222}, {"member": "62.4°, Σ67 (337)[1-10] symmetric tilt boundary", "note": "Few or none of the search's random starts led straight to this form, so a lower one may well exist. A lower candidate was set aside, since its grains had distorted to their middles or its relaxation hadn't ended. With all its atoms free, the cleaved cell's thin grains or its second boundary changed, and r²SCAN's work of separation was 1.66 J/m². So the half of it around that boundary was held, which can leave the work a few per cent high. The grains are distorted even in their middles (an atom's neighbours lie up to 0.17 Å from their places), so the two boundaries interact. ", "r²SCAN": 0.268, "PBEsol": 0.368, "RPBE": 0.226}, {"member": "70.5°, Σ3 (112)[1-10] symmetric tilt boundary", "r²SCAN": 0.202, "PBEsol": 0.302, "RPBE": 0.165}, {"member": "80.6°, Σ43 (335)[1-10] symmetric tilt boundary", "note": "A lower candidate was set aside, since its grains had distorted to their middles or its relaxation hadn't ended. With all its atoms free, the cleaved cell's thin grains or its second boundary changed, and r²SCAN's work of separation was 1.52 J/m². So the half of it around that boundary was held, which can leave the work a few per cent high.", "r²SCAN": 0.295, "PBEsol": 0.399, "RPBE": 0.244}, {"member": "86.6°, Σ17 (223)[1-10] symmetric tilt boundary", "note": "With all its atoms free, the cleaved cell's thin grains or its second boundary changed, and r²SCAN's work of separation was 1.58 J/m². So the half of it around that boundary was held, which can leave the work a few per cent high.", "r²SCAN": 0.279, "PBEsol": 0.377, "RPBE": 0.231}, {"member": "90.6°, Σ99 (557)[1-10] symmetric tilt boundary", "note": "Few or none of the search's random starts led straight to this form, so a lower one may well exist. A lower candidate was set aside, since its grains had distorted to their middles or its relaxation hadn't ended. With all its atoms free, the cleaved cell's thin grains or its second boundary changed, and r²SCAN's work of separation was 1.52 J/m². So the half of it around that boundary was held, which can leave the work a few per cent high. The grains are distorted even in their middles (an atom's neighbours lie up to 0.21 Å from their places), so the two boundaries interact. ", "r²SCAN": 0.279, "PBEsol": 0.378, "RPBE": 0.231}, {"member": "93.4°, Σ17 (334)[1-10] symmetric tilt boundary", "note": "Few or none of the search's random starts led straight to this form, so a lower one may well exist. A lower candidate was set aside, since its grains had distorted to their middles or its relaxation hadn't ended. With all its atoms free, the cleaved cell's thin grains or its second boundary changed, and r²SCAN's work of separation was 1.50 J/m². So the half of it around that boundary was held, which can leave the work a few per cent high. The grains are distorted even in their middles (an atom's neighbours lie up to 0.26 Å from their places), so the two boundaries interact. ", "r²SCAN": 0.255, "PBEsol": 0.35, "RPBE": 0.212}, {"member": "109.5°, Σ3 (111)[1-10] symmetric tilt boundary", "r²SCAN": 0.016, "PBEsol": 0.016, "RPBE": 0.013}, {"member": "129.5°, Σ11 (332)[1-10] symmetric tilt boundary", "r²SCAN": 0.331, "PBEsol": 0.443, "RPBE": 0.265}, {"member": "134.0°, Σ59 (553)[1-10] symmetric tilt boundary", "r²SCAN": 0.349, "PBEsol": 0.483, "RPBE": 0.278}, {"member": "141.1°, Σ9 (221)[1-10] symmetric tilt boundary", "r²SCAN": 0.301, "PBEsol": 0.422, "RPBE": 0.235}, {"member": "153.5°, Σ19 (331)[1-10] symmetric tilt boundary", "r²SCAN": 0.322, "PBEsol": 0.448, "RPBE": 0.261}, {"member": "159.9°, Σ33 (441)[1-10] symmetric tilt boundary", "r²SCAN": 0.364, "PBEsol": 0.48, "RPBE": 0.301}, {"member": "163.9°, Σ51 (551)[1-10] symmetric tilt boundary", "note": "Few or none of the search's random starts led straight to this form, so a lower one may well exist. With all its atoms free, the cleaved cell's thin grains or its second boundary changed, and r²SCAN's work of separation was 1.44 J/m². So the half of it around that boundary was held, which can leave the work a few per cent high.", "r²SCAN": 0.322, "PBEsol": 0.436, "RPBE": 0.268}, {"member": "168.5°, Σ99 (771)[1-10] symmetric tilt boundary", "note": "Few or none of the search's random starts led straight to this form, so a lower one may well exist. With all its atoms free, the cleaved cell's thin grains or its second boundary changed, and r²SCAN's work of separation was 1.50 J/m². So the half of it around that boundary was held, which can leave the work a few per cent high. The grains are distorted even in their middles (an atom's neighbours lie up to 0.17 Å from their places), so the two boundaries interact. ", "r²SCAN": 0.268, "PBEsol": 0.359, "RPBE": 0.224}], "agreement": {"margin": 0.02, "all methods": {"on_each_member's_sign": {"agree": 18, "disagree": 0, "too_close_to_tell": 1}, "on_each_pair's_order": {"agree": 116, "disagree": 0, "too_close_to_tell": 55}}, "PBEsol against r²SCAN": {"on_each_member's_sign": {"agree": 18, "disagree": 0, "too_close_to_tell": 1}, "on_each_pair's_order": {"agree": 134, "disagree": 0, "too_close_to_tell": 37}, "mean_difference": 0.0978, "mean_absolute_difference_as_percent_of_the_mean_size": 36.1, "mean_absolute_difference_in_changes_between_members_as_percent_of_their_mean_size": 35.8}, "RPBE against r²SCAN": {"on_each_member's_sign": {"agree": 18, "disagree": 0, "too_close_to_tell": 1}, "on_each_pair's_order": {"agree": 117, "disagree": 0, "too_close_to_tell": 54}, "mean_difference": -0.047, "mean_absolute_difference_as_percent_of_the_mean_size": 17.4, "mean_absolute_difference_in_changes_between_members_as_percent_of_their_mean_size": 22.0}}}, {"quantity": "the work of separation, in J/m²", "methods_and_checks": ["DFT at 0 K in the DFT code, on the lowest form that a search with potentials found, but for any that was set aside. r²SCAN relaxed it, and PBEsol and RPBE are single points, scaled to their own bulk volumes. The parted faces keep the boundary's repeat, with no larger reconstruction, and may keep part of the boundary. This sort missed its lab check, of clean boundaries in metals. The median of three of our higher-energy boundaries stood for a polycrystal. The energies were measured hot, and ours are at 0 K. Works of separation are unchecked."], "members": [{"member": "17.9°, Σ83 (119)[1-10] symmetric tilt boundary", "note": "Few or none of the search's random starts led straight to this form, so a lower one may well exist. With all its atoms free, the cleaved cell's thin grains or its second boundary changed, and r²SCAN's work of separation was 1.72 J/m². So the half of it around that boundary was held, which can leave the work a few per cent high. The grains are distorted even in their middles (an atom's neighbours lie up to 0.20 Å from their places), so the two boundaries interact. ", "r²SCAN": 1.75, "PBEsol": 2.05, "RPBE": 1.0}, {"member": "22.8°, Σ51 (117)[1-10] symmetric tilt boundary", "r²SCAN": 1.72, "PBEsol": 1.96, "RPBE": 0.98}, {"member": "38.9°, Σ9 (114)[1-10] symmetric tilt boundary", "note": "Few or none of the search's random starts led straight to this form, so a lower one may well exist. With all its atoms free, the cleaved cell's thin grains or its second boundary changed, and r²SCAN's work of separation was 1.76 J/m². So the half of it around that boundary was held, which can leave the work a few per cent high. The grains are distorted even in their middles (an atom's neighbours lie up to 0.23 Å from their places), so the two boundaries interact. ", "r²SCAN": 1.83, "PBEsol": 2.08, "RPBE": 1.08}, {"member": "50.5°, Σ11 (113)[1-10] symmetric tilt boundary", "r²SCAN": 2.0, "PBEsol": 2.27, "RPBE": 1.22}, {"member": "59.0°, Σ33 (225)[1-10] symmetric tilt boundary", "note": "A lower candidate was set aside, since its grains had distorted to their middles or its relaxation hadn't ended. With all its atoms free, the cleaved cell's thin grains or its second boundary changed, and r²SCAN's work of separation was 1.66 J/m². So the half of it around that boundary was held, which can leave the work a few per cent high. The grains are distorted even in their middles (an atom's neighbours lie up to 0.26 Å from their places), so the two boundaries interact. ", "r²SCAN": 1.76, "PBEsol": 2.0, "RPBE": 1.01}, {"member": "62.4°, Σ67 (337)[1-10] symmetric tilt boundary", "note": "Few or none of the search's random starts led straight to this form, so a lower one may well exist. A lower candidate was set aside, since its grains had distorted to their middles or its relaxation hadn't ended. With all its atoms free, the cleaved cell's thin grains or its second boundary changed, and r²SCAN's work of separation was 1.66 J/m². So the half of it around that boundary was held, which can leave the work a few per cent high. The grains are distorted even in their middles (an atom's neighbours lie up to 0.17 Å from their places), so the two boundaries interact. ", "r²SCAN": 1.78, "PBEsol": 1.99, "RPBE": 1.03}, {"member": "70.5°, Σ3 (112)[1-10] symmetric tilt boundary", "r²SCAN": 1.8, "PBEsol": 2.01, "RPBE": 1.06}, {"member": "80.6°, Σ43 (335)[1-10] symmetric tilt boundary", "note": "A lower candidate was set aside, since its grains had distorted to their middles or its relaxation hadn't ended. With all its atoms free, the cleaved cell's thin grains or its second boundary changed, and r²SCAN's work of separation was 1.52 J/m². So the half of it around that boundary was held, which can leave the work a few per cent high.", "r²SCAN": 1.62, "PBEsol": 1.81, "RPBE": 0.92}, {"member": "86.6°, Σ17 (223)[1-10] symmetric tilt boundary", "note": "With all its atoms free, the cleaved cell's thin grains or its second boundary changed, and r²SCAN's work of separation was 1.58 J/m². So the half of it around that boundary was held, which can leave the work a few per cent high.", "r²SCAN": 1.62, "PBEsol": 1.81, "RPBE": 0.92}, {"member": "90.6°, Σ99 (557)[1-10] symmetric tilt boundary", "note": "Few or none of the search's random starts led straight to this form, so a lower one may well exist. A lower candidate was set aside, since its grains had distorted to their middles or its relaxation hadn't ended. With all its atoms free, the cleaved cell's thin grains or its second boundary changed, and r²SCAN's work of separation was 1.52 J/m². So the half of it around that boundary was held, which can leave the work a few per cent high. The grains are distorted even in their middles (an atom's neighbours lie up to 0.21 Å from their places), so the two boundaries interact. ", "r²SCAN": 1.59, "PBEsol": 1.79, "RPBE": 0.9}, {"member": "93.4°, Σ17 (334)[1-10] symmetric tilt boundary", "note": "Few or none of the search's random starts led straight to this form, so a lower one may well exist. A lower candidate was set aside, since its grains had distorted to their middles or its relaxation hadn't ended. With all its atoms free, the cleaved cell's thin grains or its second boundary changed, and r²SCAN's work of separation was 1.50 J/m². So the half of it around that boundary was held, which can leave the work a few per cent high. The grains are distorted even in their middles (an atom's neighbours lie up to 0.26 Å from their places), so the two boundaries interact. ", "r²SCAN": 1.59, "PBEsol": 1.81, "RPBE": 0.9}, {"member": "109.5°, Σ3 (111)[1-10] symmetric tilt boundary", "r²SCAN": 1.76, "PBEsol": 1.99, "RPBE": 1.05}, {"member": "129.5°, Σ11 (332)[1-10] symmetric tilt boundary", "r²SCAN": 1.52, "PBEsol": 1.7, "RPBE": 0.84}, {"member": "134.0°, Σ59 (553)[1-10] symmetric tilt boundary", "r²SCAN": 1.5, "PBEsol": 1.67, "RPBE": 0.82}, {"member": "141.1°, Σ9 (221)[1-10] symmetric tilt boundary", "r²SCAN": 1.64, "PBEsol": 1.81, "RPBE": 0.94}, {"member": "153.5°, Σ19 (331)[1-10] symmetric tilt boundary", "r²SCAN": 1.68, "PBEsol": 1.86, "RPBE": 0.96}, {"member": "159.9°, Σ33 (441)[1-10] symmetric tilt boundary", "r²SCAN": 1.64, "PBEsol": 1.83, "RPBE": 0.91}, {"member": "163.9°, Σ51 (551)[1-10] symmetric tilt boundary", "note": "Few or none of the search's random starts led straight to this form, so a lower one may well exist. With all its atoms free, the cleaved cell's thin grains or its second boundary changed, and r²SCAN's work of separation was 1.44 J/m². So the half of it around that boundary was held, which can leave the work a few per cent high.", "r²SCAN": 1.68, "PBEsol": 1.88, "RPBE": 0.94}, {"member": "168.5°, Σ99 (771)[1-10] symmetric tilt boundary", "note": "Few or none of the search's random starts led straight to this form, so a lower one may well exist. With all its atoms free, the cleaved cell's thin grains or its second boundary changed, and r²SCAN's work of separation was 1.50 J/m². So the half of it around that boundary was held, which can leave the work a few per cent high. The grains are distorted even in their middles (an atom's neighbours lie up to 0.17 Å from their places), so the two boundaries interact. ", "r²SCAN": 1.75, "PBEsol": 2.0, "RPBE": 1.0}], "agreement": {"margin": 0.04, "all methods": {"on_each_member's_sign": {"agree": 19, "disagree": 0}, "on_each_pair's_order": {"agree": 116, "disagree": 1, "too_close_to_tell": 54}}, "PBEsol against r²SCAN": {"on_each_member's_sign": {"agree": 19, "disagree": 0}, "on_each_pair's_order": {"agree": 126, "disagree": 0, "too_close_to_tell": 45}, "mean_difference": 0.215, "mean_absolute_difference_as_percent_of_the_mean_size": 12.7, "mean_absolute_difference_in_changes_between_members_as_percent_of_their_mean_size": 30.6}, "RPBE against r²SCAN": {"on_each_member's_sign": {"agree": 19, "disagree": 0}, "on_each_pair's_order": {"agree": 120, "disagree": 0, "too_close_to_tell": 51}, "mean_difference": -0.724, "mean_absolute_difference_as_percent_of_the_mean_size": 42.7, "mean_absolute_difference_in_changes_between_members_as_percent_of_their_mean_size": 25.3}}}, {"quantity": "the excess volume, in Å³/Å²", "methods_and_checks": ["DFT at 0 K in the DFT code, on the lowest form that a search with potentials found, but for any that was set aside. r²SCAN relaxed it, and PBEsol and RPBE are single points, scaled to their own bulk volumes. The parted faces keep the boundary's repeat, with no larger reconstruction, and may keep part of the boundary. This sort missed its lab check, of clean boundaries in metals. The median of three of our higher-energy boundaries stood for a polycrystal. The energies were measured hot, and ours are at 0 K. Works of separation are unchecked."], "members": [{"member": "17.9°, Σ83 (119)[1-10] symmetric tilt boundary", "note": "Few or none of the search's random starts led straight to this form, so a lower one may well exist. With all its atoms free, the cleaved cell's thin grains or its second boundary changed, and r²SCAN's work of separation was 1.72 J/m². So the half of it around that boundary was held, which can leave the work a few per cent high. The grains are distorted even in their middles (an atom's neighbours lie up to 0.20 Å from their places), so the two boundaries interact. ", "r²SCAN": 0.24}, {"member": "22.8°, Σ51 (117)[1-10] symmetric tilt boundary", "r²SCAN": 0.3}, {"member": "38.9°, Σ9 (114)[1-10] symmetric tilt boundary", "note": "Few or none of the search's random starts led straight to this form, so a lower one may well exist. With all its atoms free, the cleaved cell's thin grains or its second boundary changed, and r²SCAN's work of separation was 1.76 J/m². So the half of it around that boundary was held, which can leave the work a few per cent high. The grains are distorted even in their middles (an atom's neighbours lie up to 0.23 Å from their places), so the two boundaries interact. ", "r²SCAN": 0.15}, {"member": "50.5°, Σ11 (113)[1-10] symmetric tilt boundary", "r²SCAN": 0.14}, {"member": "59.0°, Σ33 (225)[1-10] symmetric tilt boundary", "note": "A lower candidate was set aside, since its grains had distorted to their middles or its relaxation hadn't ended. With all its atoms free, the cleaved cell's thin grains or its second boundary changed, and r²SCAN's work of separation was 1.66 J/m². So the half of it around that boundary was held, which can leave the work a few per cent high. The grains are distorted even in their middles (an atom's neighbours lie up to 0.26 Å from their places), so the two boundaries interact. ", "r²SCAN": 0.17}, {"member": "62.4°, Σ67 (337)[1-10] symmetric tilt boundary", "note": "Few or none of the search's random starts led straight to this form, so a lower one may well exist. A lower candidate was set aside, since its grains had distorted to their middles or its relaxation hadn't ended. With all its atoms free, the cleaved cell's thin grains or its second boundary changed, and r²SCAN's work of separation was 1.66 J/m². So the half of it around that boundary was held, which can leave the work a few per cent high. The grains are distorted even in their middles (an atom's neighbours lie up to 0.17 Å from their places), so the two boundaries interact. ", "r²SCAN": 0.21}, {"member": "70.5°, Σ3 (112)[1-10] symmetric tilt boundary", "r²SCAN": 0.23}, {"member": "80.6°, Σ43 (335)[1-10] symmetric tilt boundary", "note": "A lower candidate was set aside, since its grains had distorted to their middles or its relaxation hadn't ended. With all its atoms free, the cleaved cell's thin grains or its second boundary changed, and r²SCAN's work of separation was 1.52 J/m². So the half of it around that boundary was held, which can leave the work a few per cent high.", "r²SCAN": 0.25}, {"member": "86.6°, Σ17 (223)[1-10] symmetric tilt boundary", "note": "With all its atoms free, the cleaved cell's thin grains or its second boundary changed, and r²SCAN's work of separation was 1.58 J/m². So the half of it around that boundary was held, which can leave the work a few per cent high.", "r²SCAN": 0.22}, {"member": "90.6°, Σ99 (557)[1-10] symmetric tilt boundary", "note": "Few or none of the search's random starts led straight to this form, so a lower one may well exist. A lower candidate was set aside, since its grains had distorted to their middles or its relaxation hadn't ended. With all its atoms free, the cleaved cell's thin grains or its second boundary changed, and r²SCAN's work of separation was 1.52 J/m². So the half of it around that boundary was held, which can leave the work a few per cent high. The grains are distorted even in their middles (an atom's neighbours lie up to 0.21 Å from their places), so the two boundaries interact. ", "r²SCAN": 0.28}, {"member": "93.4°, Σ17 (334)[1-10] symmetric tilt boundary", "note": "Few or none of the search's random starts led straight to this form, so a lower one may well exist. A lower candidate was set aside, since its grains had distorted to their middles or its relaxation hadn't ended. With all its atoms free, the cleaved cell's thin grains or its second boundary changed, and r²SCAN's work of separation was 1.50 J/m². So the half of it around that boundary was held, which can leave the work a few per cent high. The grains are distorted even in their middles (an atom's neighbours lie up to 0.26 Å from their places), so the two boundaries interact. ", "r²SCAN": 0.27}, {"member": "109.5°, Σ3 (111)[1-10] symmetric tilt boundary", "r²SCAN": 0.02}, {"member": "129.5°, Σ11 (332)[1-10] symmetric tilt boundary", "r²SCAN": 0.3}, {"member": "134.0°, Σ59 (553)[1-10] symmetric tilt boundary", "r²SCAN": 0.35}, {"member": "141.1°, Σ9 (221)[1-10] symmetric tilt boundary", "r²SCAN": 0.35}, {"member": "153.5°, Σ19 (331)[1-10] symmetric tilt boundary", "r²SCAN": 0.35}, {"member": "159.9°, Σ33 (441)[1-10] symmetric tilt boundary", "r²SCAN": 0.33}, {"member": "163.9°, Σ51 (551)[1-10] symmetric tilt boundary", "note": "Few or none of the search's random starts led straight to this form, so a lower one may well exist. With all its atoms free, the cleaved cell's thin grains or its second boundary changed, and r²SCAN's work of separation was 1.44 J/m². So the half of it around that boundary was held, which can leave the work a few per cent high.", "r²SCAN": 0.27}, {"member": "168.5°, Σ99 (771)[1-10] symmetric tilt boundary", "note": "Few or none of the search's random starts led straight to this form, so a lower one may well exist. With all its atoms free, the cleaved cell's thin grains or its second boundary changed, and r²SCAN's work of separation was 1.50 J/m². So the half of it around that boundary was held, which can leave the work a few per cent high. The grains are distorted even in their middles (an atom's neighbours lie up to 0.17 Å from their places), so the two boundaries interact. ", "r²SCAN": 0.25}]}]}